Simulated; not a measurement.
{"formula": "Ca3Si8P14", "space_group": "P2_1/c", "property": "surface energy and band edges", "of": {"face": "(1 0 0)", "termination": "P, with P at 0.08 Å, P at 0.19 Å and 2 Si at 0.92 Å beneath it as cut"}, "method": {"name": "r²SCAN on a slab, with HSE06 for the band edges that are marked so", "program": "dft", "known_error": "In our tests on ten faces, ionisation energies were on average 0.4 eV off in HSE06 and 0.8 in r²SCAN, and up to 1.1 and 1.7 too low (MgO), and seven faces' affinities 0.3 and 0.4 eV off on average, and up to 0.9 and 1.2; the surface energy is untested."}, "notes": ["The band edges are the crystal's own, and leave out the face's states in the gap.", "The cut breaks 4.7 Ca–P (3.00 Å) and 4.7 P–P (2.22 Å) bonds per nm², for the two new faces together.", "The slab is bare and stoichiometric. A learned potential (PET-OMat) chose its cut and starting positions, from which r²SCAN relaxed it, with its middle held. A reconstruction may have been missed.", "The remaining notes are on the crystal's structure and ground state.", "The gap in r²SCAN is typically 20 to 30% too narrow, by our tests."], "caution": "Some of these results are doubtful; see the notes after them.", "structure": {"cell": {"a": 12.176, "b": 13.566, "c": 6.248, "beta": 90.85}, "sites": [["Ca", "2a", 0, 0, 0], ["Ca", "4e", 0.3322, 0.1542, 0.8254], ["Si", "4e", 0.0834, 0.1872, 0.4632], ["Si", "4e", 0.111, 0.6859, 0.0417], ["Si", "4e", 0.3476, 0.5467, 0.8833], ["Si", "4e", 0.3499, 0.6879, 0.3829], ["P", "4e", 0.141, 0.0537, 0.6422], ["P", "4e", 0.1458, 0.1786, 0.129], ["P", "4e", 0.1628, 0.5471, 0.8732], ["P", "4e", 0.167, 0.6736, 0.3871], ["P", "4e", 0.4088, 0.1031, 0.2876], ["P", "4e", 0.4174, 0.5535, 0.2241], ["P", "4e", 0.4244, 0.6795, 0.7165]], "relaxed_in": "r²SCAN", "starting_structure": "a calculated one from the Materials Project", "slab": {"atoms": 100, "thickness_A": 24.3, "surface_cell": {"a": 6.25, "b": 13.57, "gamma": 90.0}}}, "values": {"surface_energy_J_per_m2": 0.74, "ionisation_energy_eV": 5.24, "electron_affinity_eV": 4.12, "ionisation_energy_hse06_eV": 5.49, "electron_affinity_hse06_eV": 3.97, "gap_at_face_eV": 0.98, "empty_surface_states_below_conduction_bottom_eV": 0.14, "tensile_surface_stress_averaged_over_directions_N_per_m": 1.8, "outer_atoms_move_out_from_slab_middle_A": {"P": -0.01}}, "ground_state": {"method": "r²SCAN", "program": "dft", "energy_above_hull_meV_per_atom": 0, "magnetic_order": "none"}, "notes_on_the_results": {"notes": ["Relaxing forms new P–P bonds of 2.29 Å in place of severed ones.", "It moves P atoms by up to 1.1 Å, so the values are of a face that has rearranged, and may no longer end as it was cut.", "The surface energy isn't converged with thickness: a thinner slab gives 0.65 J/m²."]}, "run_times": {"this_property": ["The learned potential PET-OMat, first guess at the structure, which DFT may not use (50 atoms): 12 s on 4 vCPUs (AMD EPYC).", "The learned potential PET-OMat, screening and relaxations of candidate slabs, 4 runs: from 91 s (at most 128 atoms, 1 face) to 8.2 min (at most 128 atoms, 11 faces) on 16 vCPUs, summing to 18 min.", "r²SCAN relaxation in a fixed cell (50 atoms, 6 k-points, cell with vacuum, 6 steps): 61 s on 4 vCPUs (Intel Xeon 6975P-C).", "r²SCAN single point, 2 runs (50 atoms): 29 s (16 k-points) and 4.0 min (8 k-points, cell with vacuum) on 4 vCPUs.", "r²SCAN relaxation in a fixed cell, 8 runs (cell with vacuum): from 30 s (50 atoms, 6 k-points, 9 steps) to 6.0 min (150 atoms, 12 k-points, 7 steps) on 16 vCPUs (AMD EPYC), summing to 19 min.", "r²SCAN single point, 19 runs: from 13 s (50 atoms, 16 k-points) to 7.4 min (150 atoms, 27 k-points, cell with vacuum) on 16 vCPUs (AMD EPYC), summing to 37 min.", "r²SCAN single point with band energies, 4 runs: from 10 s (50 atoms, 8 k-points, bands at 1 k-point) to 9.0 min (150 atoms, 27 k-points, bands at 11 k-points, cell with vacuum) on 16 vCPUs (AMD EPYC), summing to 11 min.", "HSE06 single point with band energies (50 atoms, 6 k-points, bands at 4 k-points): 34 s on 32 vCPUs (AMD EPYC).", "HSE06 single point, 3 runs (cell with vacuum): from 1.9 min (50 atoms, 6 k-points) to 18 min (100 atoms, 8 k-points) on 16 vCPUs (AMD EPYC), summing to 23 min.", "Together these used 30 vCPU-hours.", "These runs were for 4 cuts of its faces together."]}}